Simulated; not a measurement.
{"formula": "HoMnO3", "space_group": "P6_3cm", "property": "relaxed structure and ground state", "method": {"name": "r²SCAN", "program": "our DFT code", "in_general": "The crystal is relaxed with density functional theory in our DFT code, a plane-wave PAW code, using r²SCAN, a meta-GGA functional, with spin. DFT starts from a learned potential's guess (PET-MAD or PET-OMat) where that lies near the starting structure, and from the starting structure too where the guess goes far. A few collinear magnetic orders are tried wherever a moment survives, and the relaxation keeps the starting symmetry unless such an order lowers it. All this is at 0 K, for perfectly ordered crystals, without zero-point energy, spin–orbit coupling, a Hubbard U or long-range dispersion forces.", "caveats": ["Holding 4f in the core leaves false steps in formation energy. Beyond La's own error against measurement, our sesquioxides in plain r²SCAN are bound too weakly by 0.4 eV for each Pr, 0.25 for Nd and 0.1 for Sm, and too strongly by up to 0.1 for Tb to Er and 0.2 for Tm.", "The steps are smaller in alloys. The energy above competing phases mostly cancels these steps. A frozen 4f shell overstates the lanthanides' contraction. In our r²SCAN tests against measured cells, insulators' volumes were typically 2% too large with Pr or Nd and 1 to 2% too small with Dy to Tm, against 0.5% too large with Y, La or Lu.", "Our PAW files hold the 4f electrons of Ho in the core, as those of a trivalent ion, so its 4f moments and levels are left out unless a method treats that shell by name."]}, "notes": ["Ho is calculated as trivalent, with its 4f electrons held in the core, so their moment and levels are left out. Its PAW file is pslibrary's, regenerated by Quantum ESPRESSO 7.5's atomic code with an added f projector that was set by agreement with VASP.", "Holding 4f in the core leaves false steps in formation energy. Beyond La's own error against measurement, our sesquioxides in plain r²SCAN are bound too weakly by 0.4 eV for each Pr, 0.25 for Nd and 0.1 for Sm, and too strongly by up to 0.1 for Tb to Er and 0.2 for Tm. Gd's and Lu's, with 4f in the valence, are 0.15 and 0.2 too weak on that scale. The steps are smaller in alloys. The energy above competing phases mostly cancels these steps. A frozen 4f shell overstates the lanthanides' contraction. In our r²SCAN tests against measured cells, insulators' volumes were typically 2% too large with Pr or Nd and 1 to 2% too small with Dy to Tm, against 0.5% too large with Y, La or Lu."], "values": {"volume_Å3_per_atom": 12.18, "density_g_per_cm3": 7.31, "band_gap_eV": 1.01, "least_direct_gap_eV": 1.01, "magnetic_order_without_4f_moments": "ferrimagnetic", "net_spin_moment_without_4f_moments_μB_per_formula_unit": 1.33, "largest_atomic_spin_moment_without_4f_moments_μB": 3.17}, "structure": {"cell": {"a": 6.081, "c": 11.406}, "sites": [["Ho", "2a", 0, 0, 0], ["Ho", "4b", "1/3", "2/3", 0.0465], ["Mn", "6c", 0.3337, 0, 0.2767], ["O", "2a", 0, 0, 0.3001], ["O", "4b", "1/3", "2/3", 0.2567], ["O", "6c", 0.305, 0, 0.1134], ["O", "6c", 0.3609, 0, 0.4397]], "relaxed_in": "r²SCAN", "starting_structure": "a measured one from the Crystallography Open Database", "before_relaxation": {"space_group": "P6_3cm", "cell": {"a": 6.141, "c": 11.412}, "sites": [["Ho", "2a", 0, 0, 0], ["Ho", "4b", "1/3", "2/3", 0.0425], ["Mn", "6c", 0.3224, 0, 0.2731], ["O", "2a", 0, 0, 0.2968], ["O", "4b", "1/3", "2/3", 0.2561], ["O", "6c", 0.3054, 0, 0.1131], ["O", "6c", 0.3567, 0, 0.4405]]}}, "measured": ["Measured at an unlisted temperature: a = 6.141 Å and c = 11.412 Å (Muñoz et al., Chemistry of Materials 13, 1497, 2001; COD 4002323). The relaxed volume is 2.0% smaller. In the measured cell, the relaxed fractional coordinates put every atom within 0.08 Å of its measured place."], "notes_on_the_results": {"notes": ["Relaxed HoMnO₃: space group P6_3cm, 30 atoms in the primitive cell, 12.18 Å³ per atom, 7.31 g/cm³", "Neighbours: Ho1 and Ho2 have 7 O at 2.25 to 2.40 Å. Mn has 5 O (2 at 1.87, 2 at 2.04 and 1 at 2.05 Å) [MnO₅ trigonal bipyramid]. O1 and O2 have 3 Mn at 2.04 to 2.05 Å and 1 Ho at 2.28 to 2.40 Å. O3 and O4 have 1 Mn at 1.87 Å and 3 Ho at 2.25 to 2.30 Å. The shortest Ho–Mn distance is 3.26 Å, Mn–Mn 3.51 Å and Ho–Ho 3.51 Å.", "Formation energy: −3.079 eV per atom, from hcp Ho (space group P6_3/mmc; taken without spin, though weak 5d moments would lower it by about 20 meV per atom), antiferromagnetic δ-Mn (space group Im-3m, lower in r²SCAN than its usual form) and O₂ molecules.", "Magnetism: undecided, since the lowest states are too close to rank with confidence. One has opposed spins and no net moment, and the results here are for another, which is ferrimagnetic, with a net moment of 1.33 μB per formula unit (μ₀M = 0.255 T). Spins are opposed in 2/3 of the Mn–Mn pairs at 3.51 Å. The moments within atomic spheres, whose radii are about 0.4 of each atom's shortest bond and so grow with it, are Mn 3.17 and −3.10 μB. Ho's 4f moment is left out, since its 4f electrons are held in the core.", "This is the lowest state found from 13 collinear starts. On the structure relaxed from parallel spins, rougher runs with fewer k-points give the states these energies in meV per Mn, by the share of Mn–Mn pairs that are opposed: this order (2/3 at 3.53 Å and 4/9 at 6.05 Å), −43; 2/3 at 3.53 Å and 5/9 at 6.05 Å, −43; 2/3 at 3.53 Å and 2/3 at 6.05 Å, −41; 4/9 at 3.53 Å and 2/9 at 6.05 Å, −25; parallel, 0. With each relaxed and with the full k-points, this state lies 46 meV per Mn below parallel spins. The list leaves out further states, from −25 up. In the list, the state at 0 is a metal.", "Band gap (r²SCAN): 1.01 eV, direct, at Γ. Both edges belong to the majority spin."], "on_the_method": {"caveats": ["Its ground state is ferrimagnetic by opposed spins, unequal in size or number, on sites that are all alike in the starting structure."]}}, "run_times": {"this_calculation": ["The learned potential PET-OMat, first guess at the structure, which DFT may not use (30 atoms): 8 s on 4 vCPUs (AMD EPYC).", "Our DFT code, r²SCAN single point (30 atoms, 32 k-points, spin-polarised): 39 s on 4 vCPUs (Intel Xeon).", "Our DFT code, r²SCAN single point, 20 runs (spin-polarised): from 9 s (30 atoms, 75 k-points, light settings) to 3.5 min (60 atoms, 72 k-points) on 16 vCPUs, summing to 19 min.", "Our DFT code, r²SCAN relaxation, 4 runs (spin-polarised): from 51 s (30 atoms, 144 k-points, 5 steps) to 1.8 min (60 atoms, 45 k-points, 6 steps) on 16 vCPUs, summing to 4.9 min.", "Our DFT code, r²SCAN single point with band energies, 2 runs (30 atoms, 144 k-points, spin-polarised): 39 s (bands at 5 k-points) and 45 s (bands at 51 k-points) on 16 vCPUs (AMD EPYC).", "Together these used 6.8 vCPU-hours."]}}